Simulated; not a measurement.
{"formula": "CuInTi4Se8", "space_group": "R3m", "property": "effective masses", "method": {"name": "r²SCAN without spin–orbit coupling or phonons, as the bare bands' conductivity masses, averaged over each edge's carriers at 300 K", "program": "The DFT code and BoltzTraP2 26.3.1"}, "notes": ["A carrier's mass is the harmonic mean over directions.", "The distance to the next band is the least at one k-point, among the states within 0.1 eV of the edge.", "Spin–orbit coupling on its heavy atoms can change the masses markedly.", "The moments are held in their order, which a real crystal may have lost at 300 K. Another order, even of nearly the same energy, can halve or double a heavy mass.", "The remaining notes are on the crystal's structure and ground state.", "r²SCAN can choose the wrong magnetic order, or give one to a crystal that really has none."], "caution": "Some of these results are doubtful; see the notes after them.", "structure": {"cell": {"a": 7.582, "c": 18.771}, "sites": [["Cu", "3a", 0, 0, 0], ["In", "3a", 0, 0, 0.2538], ["Ti", "3a", 0, 0, 0.6247], ["Ti", "9b", 0.1881, 0.8119, 0.4528], ["Se", "3a", 0, 0, 0.3904], ["Se", "3a", 0, 0, 0.8734], ["Se", "9b", 0.1613, 0.8387, 0.7044], ["Se", "9b", 0.1811, 0.8189, 0.1988]], "relaxed_in": "r²SCAN", "starting_structure": "a calculated one from the Open Quantum Materials Database"}, "values": {"electron_mass_mₑ": 6.7, "electron_masses_by_direction_mₑ": {"in the ab plane": 6.0, "along c": 8.7}, "electron_density_of_states_mass_mₑ": 9.3, "effective_density_of_conduction_states_at_300_K_per_cm3": 7.1e+20, "distance_to_the_next_conduction_band_of_its_spin_eV": 0.0, "hole_mass_mₑ": 8.1, "hole_masses_by_direction_mₑ": {"in the ab plane": 6.6, "along c": 15}, "hole_density_of_states_mass_mₑ": 13, "effective_density_of_valence_states_at_300_K_per_cm3": 1.1e+21, "distance_to_the_next_valence_band_of_its_spin_eV": 0.0}, "ground_state": {"method": "r²SCAN", "program": "dft", "energy_above_hull_meV_per_atom": 12, "magnetic_order": "antiferromagnetic"}, "notes_on_the_results": {"notes": ["Two bands of one spin meet at the conduction bottom, to within 5 meV.", "The gap of these bands, 0.41 eV, is well under HSE06's, 1.00, but HSE06 can overstate the gaps of such compounds, so either may be the nearer.", "The real crystal may be a metal, without these band edges.", "The magnetic cell is twice as large as the crystal's primitive cell. That folds the bands, so the next band can be the same one, brought from another wavevector.", "The remaining notes are on the crystal's structure and ground state.", "The crystal's relaxation began in space group F-43m with 14 atoms in the primitive cell, and didn't keep that symmetry.", "Without a U, the gap in r²SCAN of a compound with moments on an open d shell can be several times too narrow."], "on_the_method": {"known_error": "We have no test on magnets or on bands as narrow as its electrons' and holes', whose masses depend strongly on the functional, and whose real carriers often hop as small polarons."}}, "run_times": {"this_property": ["r²SCAN single point with band energies, 6 runs (28 atoms, 64 k-points, spin-polarised): from 14 s (bands at 1 k-point) to 6.6 min (bands at 320 k-points) on 16 vCPUs, summing to 18 min.", "BoltzTraP2, band interpolation and Boltzmann transport (28 atoms, 18 bands, 237 irreducible k-points): 6 s on 4 vCPUs (AMD EPYC).", "Together these used 4.8 vCPU-hours."]}}